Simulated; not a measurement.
{"formula": "SrCoAl4", "space_group": "Pmma", "property": "Bader charges", "method": {"name": "r²SCAN, with Bader's analysis of the density", "program": "our DFT code", "known_error": "In our tests on over 100 crystals, our DFT code's and VASP's mean charges of an element differed by 0.01 e in the median, and by about 0.3 e at most, in perchlorates, where our DFT code's match a calculation with all the electrons."}, "notes": ["Sites are numbered by element in the order of the structure's list, and are given only where an element's atoms differ by 0.05 e or more.", "A Bader charge is not an oxidation state: in a salt it's usually smaller, and in an alloy it also counts how the atoms share the space.", "Our own script averages the atoms' charges, and gives any maximum of the density on a bond between two like atoms of a non-metal or metalloid to those atoms.", "Electrons between the atoms, as in an electride, count as an atom's unless the density has a maximum there.", "The remaining notes are on the crystal's structure and ground state.", "r²SCAN puts the magnetic metals Cr, Fe and Co too low in energy beside many of their compounds, so one that has been made can seem unstable, most of all where that element is among its competing phases."], "structure": {"cell": {"a": 7.782, "b": 3.972, "c": 7.32}, "sites": [["Sr", "2e", 0.25, 0, 0.4014], ["Co", "2e", 0.25, 0, 0.8343], ["Al", "2a", 0, 0, 0], ["Al", "2f", 0.25, 0.5, 0.0507], ["Al", "4j", 0.0746, 0.5, 0.7332]], "relaxed_in": "r²SCAN", "starting_structure": "a calculated one, made by putting other elements into a structure from the Materials Project or the Crystallography Open Database and relaxing it with the learned potential PET-OMat"}, "values": {"mean_charges_e": {"Sr": 1.28, "Co": -4.33, "Al": 0.76}, "charges_of_unlike_sites_e": {"Al1": 1.47, "Al2": 0.61, "Al3": 0.48}, "mean_basin_volumes_Å3": {"Sr": 19.4, "Co": 32.2, "Al": 15.4}}, "ground_state": {"method": "r²SCAN", "program": "our DFT code", "energy_above_hull_meV_per_atom": 26, "magnetic_order": "none"}, "run_times": {"this_property": ["Our DFT code, r²SCAN single point with Bader charges (12 atoms, 400 k-points): 17 s on 16 vCPUs (AMD EPYC)."]}}